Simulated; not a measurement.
{"formula": "Ca2Ge", "space_group": "Pnma", "property": "point defect", "of": {"defect": "B on Ge's site"}, "method": {"name": "r²SCAN supercell at one k-point, searched from several starting structures in PBEsol, corrected for its size, and set against HSE06's band edges", "program": "VASP 6.6.1, with our DFT code for the band edges and the permittivity, and pydefect 0.10.1 for the correction", "known_error": "Twenty-four acceptors' levels were 0.26 eV from measured ones on average, and mostly too deep; formation energies were 0.5 eV off for Schottky and Frenkel pairs, nearly all in halides, and a like calculation of neutral oxygen vacancies was 0.8 eV off."}, "notes": ["Charges from +1 to −1 were calculated, in a supercell of 48 atoms whose images lie 11.8 Å apart. There, at one mean-value k-point, away from Γ, VASP relaxed eight defect structures with PBEsol, and then, with r²SCAN, the best at each charge that the defect held. A relaxation stops, often at its first step in the second functional, once it is predicted to gain under 4 meV more in the first or 8 meV in the second, and that gain is counted. One that runs out of steps may have up to 50 meV left. The size correction (after Kumagai and Oba) uses a static permittivity of 23 to 27 by axis.", "Only the nearest neighbours are listed, so longer bonds may be left out."], "caution": "Some of these results are doubtful; see the notes after them.", "structure": {"cell": {"a": 7.654, "b": 4.832, "c": 9.015}, "sites": [["Ca", "4c", 0.0188, 0.25, 0.1768], ["Ca", "4c", 0.1531, 0.25, 0.5757], ["Ge", "4c", 0.2536, 0.25, 0.8966]], "relaxed_in": "r²SCAN", "starting_structure": "a calculated one from the Materials Project"}, "values": {"host_band_gap_eV": 0.74, "stable_charges": [0, -1], "transition_levels": [{"charges": "0/-1", "above_valence_band_eV": 0.34, "below_conduction_band_eV": 0.4}], "formation_energy_with_fermi_level_at_valence_band_top_eV": {"0": 1.77, "-1": 2.11}, "formation_energy_with_fermi_level_in_mid_gap_eV": 1.74, "growth_for_these_energies": {"favours_the_defect": "most", "chemical_potentials_from_elements_at_0_K_eV": {"B": -0.58, "Ge": -2.17}, "in_equilibrium_with": ["elemental Ca", "solid CaB₄ from the Materials Project"]}, "unpaired_electrons": {"0": 1, "-1": 0}, "capture_of_a_carrier": {"charge_before": 0, "captures": "electron", "zero_phonon_line_eV": 0.4, "relaxation_energy_eV": 0.18, "mean_phonon_energy_meV": 23, "huang_rhys_factor": 7.9, "classical_barrier_to_nonradiative_capture_eV": 0.07, "emission_peak_if_radiative_eV": null, "emission_width_at_300_K_eV": null}}, "ground_state": {"method": "r²SCAN", "program": "our DFT code", "energy_above_hull_meV_per_atom": 0, "magnetic_order": "none"}, "notes_on_the_results": {"notes": ["Aligned by the mean electrostatic potential, HSE06's valence-band top lies 0.06 eV below r²SCAN's, and its conduction-band bottom 0.08 eV above r²SCAN's, whose gap is 0.60 eV with the supercell's settings. Unless it is said below, a deep level stays put while those edges move, so its depth changes by that edge's shift.", "At a charge of −1, it has 7 Ca at 2.76 to 3.20 Å, where Ge had 9 Ca at 2.99 to 3.58 Å (of which 2 Ca are now 3.78 to 3.81 Å away). At a charge of 0, with one unpaired electron and 49% of the atoms' spin on one B, it has 7 Ca at 2.80 to 3.24 Å, where Ge had 9 Ca at 2.99 to 3.58 Å (of which 2 Ca are now 3.83 Å away).", "At a charge of 0 the defect can capture an electron from the conduction-band bottom, which frees 0.40 eV. The atoms then move, by 2.0 amu^½ Å in mass-weighted distance, and give 0.18 eV to phonons, so the emission peaks at 0.22 eV. Of that relaxation, 0.07 eV is the correction for the cell's size, mostly for the ions' polarisation beyond it. The motion and its forces are only those within the cell. By the forces that set off that motion, the phonons' mean energy is 23 meV, and so the Huang–Rhys factor is 7.9. That makes the band 0.15 eV wide at half its height in the cold, and 0.23 eV at 300 K. The two states' parabolas cross 0.07 eV up, which is the classical barrier to capture without light. Any error in HSE06's gap passes into these energies. Stiff modes rule the phonons' mean energy, so the Huang–Rhys factor is a lower bound. By these energies so much of what the capture frees goes to phonons that it would hardly give light, so its peak and width are only for information. In our tests in GaN, this method's emission peaks were 0.15 to 0.9 eV too low.", "Another form of this crystal is 1 meV per atom lower, so this one may be unstable to a distortion that this supercell can't hold.", "The remaining notes are on the crystal's structure and ground state.", "At its size, the gap in r²SCAN is typically 20 to 40% too narrow, by our tests, and can be under half the real one."]}, "run_times": {"this_property": ["Our DFT code, r²SCAN single point (12 atoms, 45 k-points): 9 s on 4 vCPUs (AMD EPYC).", "Our DFT code, HSE06 single point with band energies (12 atoms, 54 k-points, bands at 3 k-points): 2.9 min on 16 vCPUs (AMD EPYC).", "Our DFT code, r²SCAN single point with band energies (12 atoms, 72 k-points, bands at 4 k-points): 10 s on 4 vCPUs (AMD EPYC).", "Our DFT code, r²SCAN DFPT Γ-point phonons, permittivity and Born charges with their ground state (12 atoms, 120 k-points, further k-points of its own for the field's response): 1.8 min on 16 vCPUs (AMD EPYC).", "pydefect, finite-size charge corrections, 9 runs: 2 s each on 4 vCPUs (AMD EPYC), summing to 18 s.", "Its runs, timed or not, include those on the perfect crystal, and any on an element, but not those behind its hull of competing phases."]}}